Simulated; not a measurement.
{"formula": "TlHg2UCl6", "space_group": "Fm-3m", "property": "refractive index and optical absorption", "method": {"name": "r²SCAN+U by independent particles, moved to HSE06's gap, without excitons, local fields, phonons or spin–orbit coupling", "program": "dft", "known_error": "We have no test on magnets, and in our tests on 54 other crystals with direct gaps over 1.2 eV, it missed the refractive index measured below the gap by 3% on average."}, "notes": ["Spin–orbit coupling, which is left out, splits a partly filled f shell, and may change the gap and this spectrum markedly.", "The onsets share the error of HSE06's gap. We have no test on such magnets, and in our tests on four magnetic dioxides of actinides HSE06 missed the measured gap by 0.3 eV on average.", "The remaining notes are on the crystal's structure and ground state.", "The ground state's moments on uranium are the spins alone, without the orbital moments that spin–orbit coupling brings. The real moments on uranium, and their order, may be quite different, or they may vanish.", "In our tests on UO₂, CeO₂ and CeF₃, the gap in r²SCAN+U was about 1 to 3 eV too narrow (against the measured gaps in Chen and Kaltsoyannis, J. Phys. Chem. C 126, 11426, 2022; Lukens et al., Chemical Science, 2023; and Itoh et al., Journal of Luminescence, 2009).", "With spin–orbit coupling a gap in r²SCAN+U is usually too narrow, so it needn't be nearer the real one than the gap without.", "r²SCAN+U can choose the wrong magnetic order, or give one to a crystal that really has none."], "caution": "Some of these results are doubtful; see the notes after them.", "values": {"refractive_index_at_long_wavelengths": 1.92, "electronic_permittivity": 3.68, "refractive_index_at_589_nm": 1.85, "abbe_number": null, "onset_of_direct_absorption_at_1_per_μm_eV": 1.86, "onset_above_band_gap_eV": 0.01, "onset_of_direct_absorption_at_10_per_μm_eV": 3.4, "direct_absorption_at_589_nm_per_μm": 1.4, "efficiency_of_an_ideal_solar_cell_0.5_μm_thick_by_direct_absorption_percent": 14.0}, "structure": {"cell": {"a": 11.411}, "sites": [["Tl", "4a", 0, 0, 0], ["Hg", "8c", 0.25, 0.25, 0.25], ["U", "4b", 0.5, 0.5, 0.5], ["Cl", "24e", 0.278, 0, 0]], "relaxed_in": "r²SCAN+U (U = 1 eV on uranium)", "starting_structure": "a calculated one from the Alexandria database"}, "ground_state": {"method": "r²SCAN+U", "program": "dft", "energy_above_hull_meV_per_atom": 147, "magnetic_order": "antiferromagnetic"}, "notes_on_the_results": {"notes": ["Every transition is moved up by 0.65 eV, which makes the least direct gap 1.85 eV, as in HSE06. That is also its band gap.", "The transition across r²SCAN+U's least direct gap is forbidden or nearly so: its Kane energy 2|p|²/m is under 0.01 eV. The first transition at that point whose mean Kane energy is 1 eV or more lies 2.23 eV higher.", "The polarisations' onsets lie close together: their spread, from where one reaches 1 per μm to where all do, is 0.01 eV.", "Up to 9 eV, the mean ε₂, smoothed by 0.1 eV, has 6 peaks, of which the lowest in energy and the most prominent are 0.74 at 2.0 eV, 2.6 at 3.6 eV, 2.0 at 4.4 eV and 9.0 at 7.1 eV.", "Light of 589 nm lies above the direct gap, so the index there is the real part of a complex one, which we haven't tested and which can change fast with the wavelength. The mean index doesn't rise from 656 nm to 486, where it is 2.22 and 2.03, so it has no Abbe number.", "Sunlight (AM1.5G) offers 18.3 mA/cm² above the band gap of 1.85 eV, of which a film 500 nm thick on a mirror, with no reflection at its front, absorbs 9.9. With only the radiative loss of a perfect absorber with that gap, a film's efficiency would be 14.0%.", "In a magnet one shift for all transitions is crude, and those within an ion's own shell, which colour many such crystals, are missing. Its magnetic order, with its orbitals, has less symmetry than the given structure, and so adds to any difference between polarisations. Domains, or warmth, would average that part out. With Tl and uranium, spin–orbit coupling could lower the edge by anything from almost nothing to about 1.2 eV, and no value from this spectrum is corrected for that. If p, d or f levels of Tl, Hg and uranium form a band edge, spin–orbit coupling mixes them, which can brighten a weak or forbidden transition, though not one that parity forbids. r²SCAN+U misplaces the f levels of uranium, so the transitions from or to them are unreliable.", "The order of its spins splits polarisations that the given structure makes alike, so the spread of the onsets is unsure, and the birefringence may owe something to that order.", "The remaining notes are on the crystal's structure and ground state.", "The spins lie 8.1 Å or more apart and hardly couple, so they would be paramagnetic at all but the lowest temperatures."]}, "run_times": {"this_property": ["HSE06 single point with band energies, 2 runs (20 atoms, 16 k-points, bands at 2 k-points, spin-polarised): 4.0 to 4.5 min each on 32 vCPUs (Intel Xeon).", "PBEsol+U single point, 2 runs (20 atoms, 4 k-points, spin-polarised): 30 to 31 s each on 4 vCPUs (Intel Xeon).", "PBEsol+U search for the lowest filling of the orbitals (20 atoms, 4 k-points, spin-polarised, light settings): 2.0 min on 4 vCPUs (Intel Xeon).", "r²SCAN+U single point with independent-particle optics, 2 runs (20 atoms, 64 k-points, spin-polarised): 48 s (1 k-point for the optics, 59 empty bands) and 31 min (149 empty bands, k·p interpolation between the k-points) on 16 vCPUs (Intel Xeon).", "Together these used 13 vCPU-hours."]}}